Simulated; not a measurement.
{"formula": "C9H8N2", "space_group": "Pc", "property": "refractive index and optical absorption", "method": {"name": "r²SCAN+rVV10 by independent particles, moved to HSE06's gap, without excitons, local fields, phonons or spin–orbit coupling", "program": "dft", "known_error": "In our tests on three crystals of molecules or rare-gas atoms the refractive index was 6 to 9% too high, partly because their relaxed cells are denser than the measured ones."}, "notes": ["Local fields, which are strong in a molecule or a molecular ion, would lower the index most along its bonds, and can halve the birefringence.", "The onsets rest on HSE06's gap, which is too narrow in such crystals, and leave out excitons, which lower a real edge and so take back much of that error, or reverse it. In our two tests, that gap lay 0.3 and 0.4 eV above the measured edge of absorption.", "Coordinates of k are in the reciprocal axes of the conventional cell.", "The remaining notes are on the crystal's structure and ground state.", "In a crystal of molecules, the gap in r²SCAN+rVV10 was typically 35 to 45% narrower than by G₀W₀ in our tests."], "values": {"refractive_index_at_long_wavelengths": 1.78, "electronic_permittivity": 3.17, "refractive_index_at_589_nm": 1.84, "refractive_index_at_589_nm_by_polarisation": {"nearly perpendicular to the ab plane": 1.61, "at 5° from a": 1.94, "along b": 1.95}, "birefringence_at_long_wavelengths": 0.292, "birefringence_at_589_nm": 0.341, "abbe_number": 17, "onset_of_direct_absorption_at_1_per_μm_eV": 4.04, "onset_above_band_gap_eV": 0.0, "onset_of_direct_absorption_at_10_per_μm_eV": 4.18, "direct_absorption_at_589_nm_per_μm": 0, "efficiency_of_an_ideal_solar_cell_0.5_μm_thick_by_direct_absorption_percent": 0.0}, "structure": {"cell": {"a": 9.399, "b": 12.28, "c": 6.699, "beta": 101.08}, "sites": [["C", "2a", 0, 0.0163, 0], ["C", "2a", 0.0543, 0.1761, 0.9044], ["C", "2a", 0.0958, 0.3469, 0.7247], ["C", "2a", 0.1466, 0.2666, 0.8695], ["C", "2a", 0.1861, 0.4304, 0.6858], ["C", "2a", 0.2897, 0.2736, 0.9768], ["C", "2a", 0.3293, 0.4351, 0.7899], ["C", "2a", 0.3804, 0.3565, 0.9357], ["C", "2a", 0.408, 0.1169, 0.4661], ["C", "2a", 0.5017, 0.0446, 0.9464], ["C", "2a", 0.5473, 0.1267, 0.4301], ["C", "2a", 0.5898, 0.3263, 0.4664], ["C", "2a", 0.628, 0.2244, 0.3989], ["C", "2a", 0.6679, 0.4188, 0.4358], ["C", "2a", 0.7461, 0.2183, 0.2992], ["C", "2a", 0.7858, 0.4118, 0.3384], ["C", "2a", 0.8241, 0.3111, 0.2693], ["C", "2a", 0.9055, 0.1654, 0.8521], ["H", "2a", 0.0059, 0.0653, 0.5612], ["H", "2a", -0.0143, 0.3422, 0.6391], ["H", "2a", 0.1458, 0.4916, 0.5721], ["H", "2a", 0.2839, 0.0278, 0.9953], ["H", "2a", 0.3287, 0.2138, 0.0937], ["H", "2a", 0.3273, 0.1769, 0.4825], ["H", "2a", 0.3994, 0.5001, 0.7579], ["H", "2a", 0.4912, 0.3596, 0.02], ["H", "2a", 0.5108, 0.1322, 0.9472], ["H", "2a", 0.4994, 0.333, 0.5449], ["H", "2a", 0.6379, 0.4968, 0.4907], ["H", "2a", 0.7756, 0.1402, 0.2436], ["H", "2a", 0.7701, 0.0288, 0.905], ["H", "2a", 0.8221, 0.2205, 0.7796], ["H", "2a", 0.8474, 0.4841, 0.3171], ["H", "2a", 0.9155, 0.3043, 0.1929], ["N", "2a", 0.1116, 0.0814, 0.9979], ["N", "2a", 0.3815, 0.0079, 0.4752], ["N", "2a", 0.604, 0.0238, 0.418], ["N", "2a", 0.8737, 0.0638, 0.914]], "relaxed_in": "r²SCAN+rVV10", "starting_structure": "a measured one from the Crystallography Open Database"}, "ground_state": {"method": "r²SCAN+rVV10", "program": "dft", "energy_above_hull_meV_per_atom": 171, "magnetic_order": "none"}, "notes_on_the_results": {"notes": ["Every transition is moved up by 0.70 eV, which makes the least direct gap 4.04 eV, as in HSE06. That is also its band gap.", "The transition across r²SCAN+rVV10's least direct gap, at the zone-boundary point k = (0, 0.5, 0), is weak: its Kane energy 2|p|²/m is 0.42 eV, as a mean over polarisations. The first transition at that point whose mean Kane energy is 1 eV or more lies 0.21 eV higher.", "Some polarisation reaches 1 per μm at 4.04 eV, and at 4.28 eV all of them do, a spread of 0.23 eV. The first polarisation lies along b and the last at 25° from c, 90° apart.", "Up to 11 eV, the mean ε₂, smoothed by 0.1 eV, has peaks of 4.5 at 4.6 eV, 5.0 at 6.1 eV, 1.8 at 7.2 eV and 1.6 at 8.3 eV.", "The remaining notes are on the crystal's structure and ground state.", "Its volume ends 6% smaller than in the measured structure from which it began. The calculation leaves out thermal and zero-point expansion."]}, "run_times": {"this_property": ["HSE06 single point with band energies (76 atoms, 8 k-points, bands at 4 k-points): 53 s on 32 vCPUs (Intel Xeon).", "r²SCAN+rVV10 single point with independent-particle optics (76 atoms, 24 k-points, 291 bands, k·p interpolation between the k-points): 89 s on 16 vCPUs (Intel Xeon).", "r²SCAN+rVV10 single point with independent-particle optics (76 atoms, 24 k-points, 1 k-point for the optics, 106 empty bands): 62 s on 16 vCPUs (Intel Xeon).", "Together these used 69 vCPU-minutes."]}}